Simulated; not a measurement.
{"formula": "Sr2FeRhO6", "space_group": "R-3", "property": "lattice thermal conductivity", "of": {"temperature_K": 600}, "method": {"name": "the phonons' Boltzmann equation with three-phonon, four-phonon and isotope scattering but none by electrons or spins, and wave-like tunnelling between branches, on forces from r²SCAN+U", "program": "The DFT code, phono3py 4.13 and FourPhonon 1.3, with our own scripts for the force constants", "known_error": "In our tests near 300 K, some in PBEsol, crystals that were too anharmonic for this method or had imaginary modes came out at 0.3 to 4 times the measured value."}, "notes": ["The crystal is taken as perfectly ordered, and any mixing of its elements on one kind of site, as in a solid solution, would usually lower the conductivity, and greatly if their masses differ widely.", "The forces are those of the ferromagnetic state that was calculated, at 0 K. Heat that the spins carry is left out, and so is their scattering of phonons. That scattering would lower the lattice's part, above all where the spins are disordered. In r²SCAN+U the crystal has no gap, or one of under 0.1 eV. Heat that electrons carry, which is most of a good metal's, is left out, and so is their scattering of phonons. In our test, InAs, InSb and black phosphorus, whose calculated gaps are under 0.1 eV, came within 13% of their measured conductivities. Cu, TiC and θ-TaN came within 15% of the lattice's part in published calculations that have that scattering, but W was 4 times as high. Al was about 2 to 3.5 times as high as published even without it. TiN, HfN, TaC and NbC, which were checked for their high values, were 4 to 9 times as high as published lattice parts.", "The supercells' electrons are smeared by 0.2 eV, which weakens any anomaly that comes from the Fermi surface.", "Wavevectors q are in the reciprocal axes of the conventional cell.", "The remaining notes are on the crystal's structure and ground state.", "r²SCAN+U can choose the wrong magnetic order, or give one to a crystal that really has none."], "caution": "Some of these results are doubtful; see the notes after them.", "structure": {"cell": {"a": 5.559, "c": 13.509}, "sites": [["Sr", "6c", 0, 0, 0.25], ["Fe", "3a", 0, 0, 0], ["Rh", "3b", 0, 0, 0.5], ["O", "18f", 0.0034, 0.4672, 0.2494]], "relaxed_in": "r²SCAN+U (U = 2.5 eV on Fe)", "starting_structure": "a calculated one, made by putting other elements into a structure from the Materials Project or the Crystallography Open Database and relaxing it with the learned potential PET-OMat"}, "values": {"conductivity_W_per_m_K": null}, "ground_state": {"method": "r²SCAN+U", "program": "dft", "energy_above_hull_meV_per_atom": 0, "magnetic_order": "ferromagnetic"}, "notes_on_the_results": {"notes": ["The conductivity isn't settled, since at 600 K the calculated widths of its phonons are on average 9.2% of their frequencies, and we trust this perturbation theory only up to 8%. The fitted force constants give no imaginary phonon.", "The solution itself came to 1.58 W/(m K), as a mean over directions. That and the figures below may be far off, and count as no values. In our tests, crystals that were too anharmonic mostly came out at 0.4 to 0.9 times their measured conductivities, but CuI at 4 times. The force constants were fitted to the forces in 142 randomly displaced supercells, without the long-range forces of Born charges, which need a gap.", "By direction, the solution came to 1.51 W/(m K) in the plane of a and b, and 1.72 along c.", "The heat capacity is 3.25 MJ/(m³ K). In displacements as large as classical thermal motion's, the cubic forces are 22% of the harmonic ones. The strongest bonds set that figure, which says little of a loosely held atom. Over all the modes, most of which carry little heat, the phonons' widths are on average 9.2% of their frequencies. Four-phonon collisions make 28% of the scattering of those that carry the heat.", "Half of the heat is carried by phonons below 152 cm⁻¹, and nine tenths below 378, in a spectrum that reaches 733 and whose widest gap runs from 619 to 693. Half is carried by free paths of over 0.88 nm, in modes that hold 8.4% of the heat capacity. Half is carried by phonons that are faster than 2.3 km/s, and half by those that live longer than 0.38 ps. These medians follow whichever modes still carry the heat, so more scattering can raise them.", "By frequency, in steps of 100 cm⁻¹ from zero, the shares of the heat are 40, 27, 11, 14, 3 and 4%, with 1% above 600. By branch, counted from the lowest at each wavevector, the first 6 carry 14, 18, 8, 4, 2 and 1%, and the other 24 together 53%.", "These are the 8 modes with the largest shares of the heat on this mesh of 1,215 wavevectors, each with its number of equivalent wavevectors, its frequency, speed and lifetime, and their joint share: branch 2 at q = (0, 1/9, 1/5), ×6, 32 cm⁻¹, 3.7 km/s, 3.0 ps, 1.2%; branch 3 at q = (0, 0, 1/5), ×2, 33 cm⁻¹, 6.5 km/s, 3.5 ps, 1.1%; branch 2 at q = (0, 1/9, 2/5), ×6, 46 cm⁻¹, 3.4 km/s, 3.6 ps, 1.0%; branch 1 at q = (1/9, 0, 0), ×6, 23 cm⁻¹, 4.0 km/s, 1.6 ps, 1.0%; branch 3 at q = (1/9, 0, 1/5), ×6, 60 cm⁻¹, 6.0 km/s, 0.69 ps, 0.7%; branch 2 at q = (1/9, 0, 2/5), ×6, 45 cm⁻¹, 3.5 km/s, 2.0 ps, 0.5%; branch 2 at q = (1/9, 0, 0), ×6, 26 cm⁻¹, 3.8 km/s, 0.92 ps, 0.5%; branch 2 at q = (1/9, 1/9, 2/5), ×6, 58 cm⁻¹, 3.1 km/s, 2.4 ps, 0.5%. The modes nearest Γ also stand for the longer waves that the mesh misses, so their shares, and those of the lowest frequencies, depend on the mesh. The four-phonon rates are sampled at random, so the lifetime and share of a mode that is scattered mostly that way can be far off.", "It would be 29% higher without four-phonon scattering, the same with one isotope of each element, and 2% lower by relaxation times, which treat every collision as resisting the flow. Tunnelling between modes gives 40% of it, or 0.63 W/(m K), which is left out of the shares of the heat above. In grains of 100 nm, whose walls scatter every phonon, it is 1.56 W/(m K), or 99% as much. That includes 0.63 W/(m K) of tunnelling, which was calculated again with the walls' scattering added to the modes' widths. Of the heat in those grains, tunnelling aside, half is carried below 154 cm⁻¹ and nine tenths below 379, and the lowest three branches carry 39%. With tunnelling, the conductivity within such a grain is 1.50 W/(m K) along a, 1.50 along b and 1.69 along c. Tunnelling isn't calculated again for the mean values without four-phonon scattering and with one isotope of each element, but is held at 0.63 W/(m K).", "By the fitted force constants, the lowest optical mode at Γ is 37 cm⁻¹, with 97% of its kinetic energy on O; and the lowest mode of the waves that double the cell, at q = (0, 1/2, 1), is 55 cm⁻¹, with 65% of its kinetic energy on O and 35% on Sr. Under 40 cm⁻¹ the fit can be off by tens of cm⁻¹, and can hide a weak instability. A mode can be low because its atoms are heavy, so these shares needn't show which atom is held most loosely.", "At 600 K its phonons are strongly damped. Heat then also shifts their frequencies, which is left out, and can change the value by a third or more.", "A separate calculation of its harmonic spectrum, by frozen waves, found no imaginary mode at its own wavevectors.", "The remaining notes are on the crystal's structure and ground state.", "The Rh ions lie on a symmetry axis and, by a rough count from the net moment, may have their d level partly filled. Uniform strains that split it led to no clearly lower state, but no run started from a Jahn–Teller distortion that alternates from ion to ion. So r²SCAN+U could have missed a gap that needs such a distortion, or an order of the orbitals or charges.", "The crystal comes out as a metal with its U, which suits insulators: a U favours moments, and an order of charges or orbitals that would open a gap can be missed.", "The ground state leaves out spin–orbit coupling, which is strong on Rh, and can change or remove the moments, and with them the order and any gap."]}, "run_times": {"this_property": ["Drawing of randomly displaced supercells: 4 s on 4 vCPUs (Intel Xeon).", "r²SCAN+U single point, 146 runs (spin-polarised): from 23 s (30 atoms, 60 k-points) to 2.5 min (50 atoms, 98 k-points) on 16 vCPUs (AMD EPYC), summing to 2.0 h.", "phono3py and FourPhonon, phonon Boltzmann transport with three-phonon scattering and randomly sampled four-phonon processes, after a fit of force constants to given forces (10 atoms, 1,215 three-phonon q-points): 4.1 min on 16 vCPUs (AMD EPYC).", "Together these used 33 vCPU-hours."]}}